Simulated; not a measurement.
{"formula": "BaGa2SnS6", "space_group": "C2/c", "property": "refractive index and optical absorption", "method": {"name": "r²SCAN+rVV10 by independent particles, moved to HSE06's gap, without excitons, local fields, phonons or spin–orbit coupling", "program": "dft", "known_error": "In our tests on 54 crystals with direct gaps over 1.2 eV, it missed the refractive index measured below the gap by 3% on average, while Abbe numbers were about a quarter too high, and absorption near the edge was often only half the measured."}, "notes": ["The onsets share the error of HSE06's gap. In our tests on 150 semiconductors to which it gave 1 to 4 eV, HSE06 missed the measured gap by 0.3 eV on average, and was up to about 1 eV too narrow in ionic ones."], "caution": "Some of these results are doubtful; see the notes after them.", "structure": {"cell": {"a": 12.714, "b": 11.274, "c": 6.95, "beta": 107.73}, "sites": [["Ba", "4e", 0, 0.1775, 0.25], ["Ga", "8f", 0.2091, 0.0909, 0.7772], ["Sn", "4e", 0, 0.6055, 0.25], ["S", "8f", 0.1026, 0.4168, 0.1331], ["S", "8f", 0.1329, 0.0349, 0.0127], ["S", "8f", 0.1504, 0.2784, 0.6696]], "relaxed_in": "r²SCAN+rVV10", "starting_structure": "a calculated one from the Alexandria database"}, "values": {"refractive_index_at_long_wavelengths": 2.53, "electronic_permittivity": 6.42, "refractive_index_at_589_nm": 2.74, "refractive_index_at_589_nm_by_polarisation": {"at 46° from a": 2.69, "along b": 2.7, "at 28° from c": 2.83}, "birefringence_at_long_wavelengths": 0.063, "birefringence_at_589_nm": 0.139, "abbe_number": null, "onset_of_direct_absorption_at_1_per_μm_eV": 1.36, "onset_above_band_gap_eV": 0.07, "onset_of_direct_absorption_at_10_per_μm_eV": 2.83, "direct_absorption_at_589_nm_per_μm": 3.4, "efficiency_of_an_ideal_solar_cell_0.5_μm_thick_by_direct_absorption_percent": 29.0}, "ground_state": {"method": "r²SCAN+rVV10", "program": "dft", "energy_above_hull_meV_per_atom": 81, "magnetic_order": "none"}, "notes_on_the_results": {"notes": ["Every transition is moved up by 0.54 eV, which makes the least direct gap 1.29 eV, as in HSE06. That is also its band gap.", "The transition across r²SCAN+rVV10's least direct gap, at Γ, is weak: its Kane energy 2|p|²/m is 0.54 eV, as a mean over polarisations. The first transition at that point whose mean Kane energy is 1 eV or more lies 0.55 eV higher.", "Some polarisation reaches 1 per μm at 1.31 eV, and at 1.81 eV all of them do, a spread of 0.50 eV. The first polarisation lies at 38° from a and the last at 14° from c, 84° apart.", "Up to 8 eV, the mean ε₂, smoothed by 0.1 eV, has a peak of 8.9 at 6.4 eV.", "Light of 589 nm lies above the direct gap, so the index there is the real part of a complex one, which we haven't tested and which can change fast with the wavelength. The mean index rises by 0.0646 from 656 to 486 nm, for an Abbe number of 27.0, which doesn't count, since the crystal absorbs at or near those wavelengths.", "Sunlight (AM1.5G) offers 36.0 mA/cm² above the band gap of 1.29 eV, of which a film 500 nm thick on a mirror, with no reflection at its front, absorbs 31.7. With only the radiative loss of a perfect absorber with that gap, a film's efficiency would be 29.0%.", "The remaining notes are on the crystal's structure and ground state.", "The crystal's relaxation moved far from the starting structure.", "At its size, the gap in r²SCAN+rVV10 is typically 20 to 40% too narrow, by our tests, and can be under half the real one."]}, "run_times": {"this_property": ["HSE06 single point with band energies (20 atoms, 36 k-points, bands at 4 k-points): 33 s on 32 vCPUs (AMD EPYC).", "r²SCAN+rVV10 single point with independent-particle optics (20 atoms, 75 k-points, 184 bands, k·p interpolation between the k-points): 48 s on 16 vCPUs (AMD EPYC).", "r²SCAN+rVV10 single point with independent-particle optics (20 atoms, 75 k-points, 1 k-point for the optics, 40 empty bands): 23 s on 16 vCPUs (AMD EPYC).", "Together these used 37 vCPU-minutes."]}}